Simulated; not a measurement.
{"formula": "BaPbCr2O8", "space_group": "C2/m", "property": "spin–orbit splittings at the band edges", "method": {"name": "r²SCAN with spin–orbit coupling", "program": "dft", "known_error": "In our tests on 11 semiconductors with no atom heavier than tellurium, r²SCAN's split-off energies were typically 5% under the measured ones (in Carrier and Wei, arXiv:cond-mat/0403409), while its gaps are usually too narrow, and its spin splittings have had only one test against measurement (Sakano et al., arXiv:1205.3005)."}, "notes": ["The bands, and so the gap, were made self-consistent with spin–orbit coupling, with no atom moved.", "The crystal has an inversion, which with time reversal keeps every level twofold, so no band's spins are split.", "Coordinates of k are in the reciprocal axes of the conventional cell.", "The remaining notes are on the crystal's structure and ground state.", "The gap in r²SCAN is typically 20 to 30% too narrow, by our tests."], "structure": {"cell": {"a": 8.471, "b": 5.712, "c": 8.536, "beta": 92.68}, "sites": [["Ba", "2a", 0, 0, 0], ["Pb", "2c", 0, 0, 0.5], ["Cr", "4i", 0.4022, 0, 0.7405], ["O", "4i", 0.2863, 0, 0.5832], ["O", "4i", 0.3089, 0, 0.904], ["O", "8j", 0.0128, 0.2617, 0.7375]], "relaxed_in": "r²SCAN", "starting_structure": "a calculated one from the Open Quantum Materials Database"}, "values": {"r²SCAN_gap_without_the_coupling_eV": 2.44, "r²SCAN_gap_with_the_coupling_eV": 2.37, "valence_top_at": "near k = (0.22, 0, −0.14)", "conduction_bottom_at": "zone-boundary point k = (1, 0, 0)", "valence_spin_splitting_meV": 0, "valence_spin_splitting_coefficient_α_eV_Å": 0, "conduction_spin_splitting_meV": 0, "conduction_spin_splitting_coefficient_α_eV_Å": 0}, "ground_state": {"method": "r²SCAN", "program": "dft", "energy_above_hull_meV_per_atom": 55, "magnetic_order": "none"}, "notes_on_the_results": {"notes": ["Without the coupling, neither edge is a threefold level that lies clear of the other bands, so no split-off energy is given."]}, "run_times": {"this_property": ["r²SCAN+SOC single point with band energies (12 atoms, 48 k-points, with a search for the band edges over many further k-points): 14 s on 16 vCPUs (Intel Xeon)."]}}